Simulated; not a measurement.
{"formula": "La4Te3S", "space_group": "Cmmm", "property": "optical response and colour of a metal", "method": {"name": "r²SCAN+rVV10", "program": "dft", "known_error": "In our tests on 21 metals, its reflectance near 633 nm missed the measured one by 4 percentage points in the median, but by 19 to 28 in copper, TiN and AuAl₂, and in an earlier test by 38 in VN."}, "notes": ["The spectrum is that of independent particles, without local fields or spin–orbit coupling. The free electrons' damping isn't calculated, but taken as 0.1 eV. The transitions between bands are smeared by 0.1 eV, and their lifetimes, which would smooth peaks and dips, are left out.", "A reflectance is a flat surface's at normal incidence, and the colour is that of its mirror reflection in daylight. They and ε are means over polarisations. The film is free-standing and has that mean ε, and the sunlight is AM1.5G. The sphere is far smaller than the wavelength, and a value for a range is a mean over photon energy. The dip is the lowest clear local minimum from 390 to 750 nm, and its place is only rough.", "r²SCAN+rVV10 misplaces the f levels of La, so the transitions from or to them are unreliable.", "The lowest plasmon is taken as the first energy at which ε₁ rises through zero with an ε₂ under 2, or under 5 if that zero is sharp. The strongest peak of energy loss can lie far higher. Over 8 eV ε₁ often grazes zero, so the plasmon can be many eV wide, and another zero could have counted. Its energy hasn't been tested against measurement."], "caution": "The crystal's structure or ground state is in some doubt; see the notes after the results.", "structure": {"cell": {"a": 9.01, "b": 12.663, "c": 4.441}, "sites": [["La", "4g", 0.2197, 0, 0], ["La", "4j", 0, 0.2318, 0.5], ["Te", "2c", 0.5, 0, 0.5], ["Te", "4e", 0.25, 0.25, 0], ["S", "2d", 0, 0, 0.5]], "relaxed_in": "r²SCAN+rVV10", "starting_structure": "a calculated one from the Alexandria database"}, "values": {"unscreened_plasma_energy_of_free_electrons_eV": 2.44, "least_unscreened_plasma_energy_over_polarisations_eV": 1.85, "polarisation_of_plasmon_and_onset": "along c", "lowest_plasmon_eV": 10.72, "interband_onset_eV": null, "reflectance_percent": {"450 nm": 19, "550 nm": 17, "633 nm": 22, "650 nm": 27}, "permittivity_at_633_nm": {"ε1": 0.26, "ε2": 3.1}, "dip_in_reflectance": {"wavelength_nm": 530, "reflectance_percent": 16}, "interband_ε2": {"0.5 eV": 67, "0.75 eV": 36, "1 eV": 19, "1.25 eV": 9.6, "1.5 eV": 5.5, "2 eV": 3.0, "3 eV": 3.6, "5 eV": 8.0}, "colour_CIELAB": {"L*": 49, "a*": 8, "b*": -3, "C*": 8}, "sunlight_absorbed_by_an_opaque_piece_percent": 54, "daylight_through_a_10_nm_film_percent": 72, "width_of_hyperbolic_range_eV": 0.0, "absorption_of_a_small_sphere_in_water_um2_per_um3": {"400 to 700 nm": 19, "700 to 1350 nm": 18}, "mean_interband_ε2_from_800_to_2500_nm": 24}, "ground_state": {"method": "r²SCAN+rVV10", "program": "dft", "energy_above_hull_meV_per_atom": 27, "magnetic_order": "none"}, "notes_on_the_results": {"notes": ["The free electrons' plasma energy is 2.44 eV (1.8 along a, 2.3 along b and 3.0 along c). The plasmon is given for light polarised along c, where the crystal conducts best. That polarisation's ε₁ first rises through zero at 1.94 eV, but with an ε₂ of 3.1 that is too damped to count as a plasmon. With such a loss a zero counts only if its width is under a fifth of its energy, and this one's width is 0.67 eV. The lowest zero that is sharp, or has little loss, is the plasmon at 10.72 eV.", "Up to 8 eV, the mean ε₂ of the transitions between bands has a local peak of 8.7 at 5.4 eV. For light polarised along c, the ε₂ of the transitions between bands is already over 1 at 0.3 eV, the lowest energy that is looked at, so no onset is given. A clear window, in which it stays under 1 just above the plasmon, is looked for only where the plasmon lies under 5 eV.", "Between 0.5 and 5 eV, a small sphere of it in water absorbs with its most prominent peak at 1.73 eV, where its cross-section for each volume is 47 μm² per μm³ and ε is −2.6 + 3.2i. The sphere's plasmon needs ε₁ near −3.5 and a small ε₂.", "From 6.54 eV to 7.03 eV, ε₁ is negative for one polarisation and positive for another, and that is the widest of several such stretches. But to count as hyperbolic it has to be larger in size than ε₂ in both, and no such range is 0.05 eV wide. Within that stretch it comes nearest at 6.82 eV, where ε is −0.75 + 6.9i along a, −0.09 + 6.2i along b and 0.74 + 7.0i along c.", "The remaining notes are on the crystal's structure and ground state.", "Another structure of this formula, one from Alexandria in space group R-3m, lies 11 meV per atom below the crystal."]}, "run_times": {"this_property": ["r²SCAN+rVV10 single point with independent-particle optics (8 atoms, 240 k-points, 120-point k-mesh for the optics, 168 bands, k·p interpolation between the k-points): 99 s on 4 vCPUs (AMD EPYC)."]}}